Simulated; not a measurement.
{"formula": "Ni4Zn3In", "space_group": "R-3m", "property": "plasma frequency and Fermi velocity", "method": {"name": "r²SCAN", "program": "The DFT code and BoltzTraP2 26.3.1", "known_error": "In our tests on 28 metals, its plasma frequencies missed the measured ones by 13% in the median and were mostly too high, most of all in the magnets Fe and FeSn, at 1.7 and 2.6 times the measured."}, "notes": ["BoltzTraP2 interpolated the bands from 1513 irreducible k-points. The sums over the Fermi surface are at 300 K, without spin–orbit coupling. The plasma frequency is Drude's, unscreened. All electrons are taken to have one mean free path λ, which isn't calculated. Correlations that make electrons heavier are left out."], "structure": {"cell": {"a": 4.116, "c": 20.447}, "sites": [["Ni", "6c", 0, 0, 0.1186], ["Ni", "6c", 0, 0, 0.3725], ["Zn", "3a", 0, 0, 0], ["Zn", "6c", 0, 0, 0.2525], ["In", "3b", 0, 0, 0.5]], "relaxed_in": "r²SCAN", "starting_structure": "a calculated one from the Alexandria database"}, "values": {"plasma_frequency_eV": 5.93, "rms_fermi_velocity_1e5_m_per_s": 5.43, "resistivity_times_mean_free_path_1e-16_ohm_m2": 8.09, "lowest_plasma_frequency_eV": 5.89, "highest_plasma_frequency_eV": 5.95, "resistivity_times_mean_free_path_along_best_axis_1e-16_ohm_m2": 8.01, "resistivity_times_mean_free_path_along_worst_axis_1e-16_ohm_m2": 8.27}, "ground_state": {"method": "r²SCAN", "program": "dft", "energy_above_hull_meV_per_atom": 62, "magnetic_order": "none"}, "notes_on_the_results": {"notes": ["The plasma frequency is 5.95 eV in the ab plane and 5.89 along c, with a root mean square of 5.93. On their own k-mesh, these sums have 0.57 states per eV and atom at the Fermi level.", "The resistivity times λ is 8.01 × 10⁻¹⁶ Ω m² in the ab plane and 8.27 along c, with a harmonic mean of 8.09."]}, "run_times": {"this_property": ["r²SCAN single point with band energies, 2 runs (8 atoms, 500 k-points): 17 s (bands at 98 k-points) and 18 s (bands at 213 k-points) on 4 vCPUs.", "r²SCAN single point with band energies, 5 runs (8 atoms, 500 k-points): from 11 s (bands at 512 k-points) to 22 s (bands at 1,513 k-points) on 16 vCPUs (AMD EPYC), summing to 71 s.", "BoltzTraP2, band interpolation and Boltzmann transport, 4 runs (8 atoms, 5 bands): from 6 s (98 irreducible k-points) to 19 s (1,513 irreducible k-points) on 4 vCPUs (AMD EPYC), summing to 41 s.", "Together these used 24 vCPU-minutes."]}}